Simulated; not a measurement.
{"formula": "MnPt2", "space_group": "I4_1/amd", "property": "orbital make-up of the electronic states", "method": {"name": "r²SCAN, with Löwdin's projections of the states", "program": "our DFT code", "known_error": "In our tests on 61 crystals, our DFT code and VASP agreed within 0.05 eV on a centre and 1 point on a share nine times in ten, but another choice of orbitals often changes a share by 10 to 60% of itself, and typically moves a centre by 0.1 eV, or by 0.3 for an early metal's d and 0.7 for a metal's p."}, "notes": ["Our DFT code projects the states on free atoms' orbitals, made orthogonal by Löwdin's method, and our own script averages over energy, so counts and shares are approximate.", "A shell's centre is the mean energy of the middle 80% of its filled states, over all its element's atoms, and its marks are the means around their 10% and 90% points. Its count includes its share of the bonds, so a formally empty shell has one too.", "Energies are from the Fermi level, and states are counted down to −12 eV. A shell may have gaps between its marks, so its centre is a mean and needn't be a level. Weight in a distant band can pull a mark far out, and the centre too.", "Densities of states are of both spins, and are converged to about 5%, except beside narrow peaks and in dips. Those at the Fermi level are averaged over about 0.1 eV, so beside a steep edge they take in its tail.", "The rest of the states lies in shells that aren't named, such as most elements' outer s, or in no orbital, as between the atoms. Most metals' empty p shells aren't projected on, so their neighbours' counts and shares take in part of that weight.", "These states are calculated without spin–orbit coupling, which would split Pt 5d.", "The remaining notes are on the crystal's structure and ground state.", "r²SCAN can give a metal moments that are too large, or that the real one lacks, and can choose the wrong order.", "r²SCAN's large moments on Mn made several metals' volumes over 5% too large in our tests."], "structure": {"origin_choice": 2, "cell": {"a": 3.897, "c": 23.581}, "sites": [["Mn", "8e", 0, 0.25, 0.2933], ["Pt", "8e", 0, 0.25, 0.1235], ["Pt", "8e", 0, 0.25, 0.7901]], "relaxed_in": "r²SCAN", "starting_structure": "a calculated one from the Alexandria database"}, "values": {"filled_shells": {"Mn 3d": {"electrons_per_atom": 5.5, "centre_eV": -3.18, "lower_mark_eV": -5.3, "upper_mark_eV": -1.2}, "Pt 5d": {"electrons_per_atom": 9.0, "centre_eV": -3.48, "lower_mark_eV": -5.9, "upper_mark_eV": -1.0}}, "states_at_the_fermi_level_per_eV_per_atom": 0.35, "mean_states_per_eV_per_atom_in_ranges_from_the_fermi_level": {"−1.5 to 0 eV": 0.92, "−0.3 to 0 eV": 0.45, "0 to 0.3 eV": 0.37, "0 to 1.5 eV": 0.35}, "shares_at_the_fermi_level_percent": {"Pt 5d": 70, "Mn 3d": 13, "the rest": 18}, "states_at_the_fermi_level_per_eV_per_atom_of_its_element": {"Mn 3d": 0.13, "Pt 5d": 0.37}}, "ground_state": {"method": "r²SCAN", "program": "our DFT code", "energy_above_hull_meV_per_atom": 1, "magnetic_order": "antiferromagnetic"}, "notes_on_the_results": {"notes": ["Within 1.5 eV of the Fermi level the density of states, per eV and atom and averaged over about 0.1 eV, is highest (1.44) at −0.85 eV. Within 1.5 eV of the Fermi level it is lowest (0.23) at +1.35 eV."]}, "run_times": {"this_property": ["Our DFT code, r²SCAN single point with density of states (12 atoms, 9×9×9 k-mesh, 17×17×17 k-mesh for the density of states, spin-polarised): 3.5 min on 16 vCPUs (AMD EPYC)."]}}